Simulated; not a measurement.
{"formula": "Mg2VAu8", "space_group": "C2/m", "property": "electric field gradients and quadrupole couplings", "method": {"name": "r²SCAN", "program": "dft", "known_error": "These runs use the DFT code's usual PAW data, as the ground state did."}, "notes": ["The gradients are for atoms at rest. Vzz is the tensor's principal value of largest size. A coupling is the size of eQVzz/h, for the isotope's tabulated quadrupole moment Q (Stone, IAEA, INDC(NDS)-0833, 2021). A site's number counts its element's sites in the structure's order.", "Spin–orbit coupling is left out, which can move the gradients at and beside Au. In our tests it moved some heavy elements' by next to nothing, and Bi's in Bi₂Se₃ by over half.", "The gradients are those of the magnetic state, whose order, uneven filling of the orbitals or slight distortion can give a site a gradient or an asymmetry that the structure's symmetry forbids. Where it makes a site's atoms differ, the largest is given. An NQR line leaves out the hyperfine field of that order, which would split it.", "The remaining notes are on the crystal's structure and ground state.", "r²SCAN can give a metal moments that are too large, or that the real one lacks, and can choose the wrong order."], "caution": "Some of these results are doubtful; see the notes after them.", "values": {"sites": {"Mg": {"Vzz_1e21_V_per_m2": 0.48, "asymmetry": 0.19, "isotope": "25Mg", "quadrupole_coupling_size_MHz": 2.32, "highest_NQR_line_MHz": 0.691}, "V": {"Vzz_1e21_V_per_m2": 1.41, "asymmetry": 0.57, "isotope": "51V", "quadrupole_coupling_size_MHz": 1.77, "highest_NQR_line_MHz": 0.366}, "Au1": {"Vzz_1e21_V_per_m2": 9.23, "asymmetry": 0.58, "Vzz_axis": "at 52° to its shortest bond (to Mg)", "isotope": "197Au", "quadrupole_coupling_size_MHz": 122, "highest_NQR_line_MHz": 64.4}, "Au2": {"Vzz_1e21_V_per_m2": -1.67, "asymmetry": 0.35, "Vzz_axis": "at 42° to its shortest bond (to V)", "isotope": "197Au", "quadrupole_coupling_size_MHz": 22.1, "highest_NQR_line_MHz": 11.3}, "Au3": {"Vzz_1e21_V_per_m2": 10.4, "asymmetry": 0.64, "Vzz_axis": "at 49° to its shortest bond (to Mg)", "isotope": "197Au", "quadrupole_coupling_size_MHz": 138, "highest_NQR_line_MHz": 73.4}, "Au4": {"Vzz_1e21_V_per_m2": 4.99, "asymmetry": 0.91, "Vzz_axis": "at 45° to its shortest bond (to Mg)", "isotope": "197Au", "quadrupole_coupling_size_MHz": 65.9, "highest_NQR_line_MHz": 37.2}}}, "structure": {"cell": {"a": 14.654, "b": 4.11, "c": 6.552, "beta": 106.55}, "sites": [["Mg", "4i", 0.2784, 0, 0.3461], ["V", "2a", 0, 0, 0], ["Au", "4i", 0.0988, 0, 0.4482], ["Au", "4i", 0.177, 0, 0.9065], ["Au", "4i", 0.3582, 0, 0.8094], ["Au", "4i", 0.4592, 0, 0.2678]], "relaxed_in": "r²SCAN", "starting_structure": "a calculated one from the Alexandria database"}, "ground_state": {"method": "r²SCAN", "program": "dft", "energy_above_hull_meV_per_atom": 48, "magnetic_order": "antiferromagnetic"}, "notes_on_the_results": {"notes": ["At Au2, a coarser mesh of k-points changes the gradient by 8%.", "By Löwdin's projections in the DFT code, Au1's d orbitals hold 9.78 electrons, and dxy + dx²−y² − (dxz + dyz)/2 − dz² is −0.01, with z along the axis of Vzz; Au3's d orbitals hold 9.76 electrons, and dxy + dx²−y² − (dxz + dyz)/2 − dz² is −0.01, with z along the axis of Vzz; Au4's d orbitals hold 9.74 electrons, and dxy + dx²−y² − (dxz + dyz)/2 − dz² is 0.00, with z along the axis of Vzz. These counts move charge from anions to cations, so they compare only between sites with like neighbours, and to about 0.03 electron. A positive imbalance makes Vzz more positive, but uneven p orbitals, which aren't counted, often outweigh it.", "The gradient at Au1, Au2, Au3 and Au4 is less sure than the known error says. Those of linear gold(I) were 11 to 38% too small, and those of square-planar gold(III) up to 1.9 mm/s off, most of all where the measured one is near zero.", "At Mg and V, a coarser mesh of k-points may change the gradient by up to a quarter, or by 0.04 × 10²¹ V/m² where it is small.", "Where the asymmetry is near 1, Vzz's sign and axis say little."]}, "run_times": {"this_property": ["r²SCAN single point with electric field gradients (22 atoms, 540 k-points, spin-polarised): 2.6 min on 16 vCPUs (Intel Xeon).", "r²SCAN single point with electric field gradients on a coarser k-mesh as a check (22 atoms, 240 k-points, spin-polarised): 2.4 min on 16 vCPUs (Intel Xeon).", "r²SCAN single point, with its SCF unconverged (22 atoms, 240 k-points, spin-polarised): 6.7 min on 16 vCPUs (Intel Xeon).", "r²SCAN single point (22 atoms, 240 k-points, spin-polarised): 9.0 min on 32 vCPUs (Intel Xeon).", "Together these used 7.9 vCPU-hours."]}}